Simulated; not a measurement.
{"series": "Wet etching of PO(OH)₂–OPO(OH)₂, with 3 further water molecules", "what_changes": "the etchant", "about": "These values are gathered from the members' own records, and the series may have further members that aren't given here. A pair of members is compared in the methods that have both. The methods disagree on it if two put it in opposite orders, each by more than any stated margin, and it's otherwise too close to tell if one is within that margin. Signs are counted likewise. A percentage is null where the mean size is within the margin. Agreement between methods doesn't show that they're right.", "quantities": [{"quantity": "the free-energy barrier at 25 °C, in kJ/mol, as the largest rise from the separate reactants, their complex or an intermediate", "methods_and_checks": ["Each cluster is a free molecule, whose name gives the bond that breaks after a dash, or as atoms 1 and 2 of its SMILES, and one step's rate isn't a film's etch rate. The functionals' values are def2-TZVPD single points by PySCF 2.15.1, in SMD water unless another continuum is named, on B3LYP-D4's structures, which a learned potential proposed, and with B3LYP-D4's vibrations. Any CCSD(T) is Psi4 1.11's DLPNO, with MP2's correction to the basis limit and ωB97M-V's solvation. The separate reactants are the cluster alone, and the etchant with its waters, each at 1 mol/L but for water, which is pure. Every method's barrier is along the path whose top is the lowest found by ωB97M-V, though it may start from a minimum beside that path, and every method's highest free energy is on that same path, which needn't be the lowest by the other methods. These calculations missed their check against measurements. ωB97M-V's barriers are 13 kJ/mol (17%) off on average for molecules in water, and order 49 of 53 clearly different pairs rightly, but its differences are about as far off as the measured ones are large. Against films' etch rates it's 27 kJ/mol (30%) off for Si, Ge and their compounds, and 44 (54%) too low for metals' oxides. It orders only 24 of 35 clear pairs of films rightly, and wrongly makes nitride faster than silica in dilute HF, and Ge slower than Si in H₂O₂.", {"for": ["OH⁻", "H₃O⁺ (hydrolysis)", "water, helped by H₃PO₄"], "about": "Water's own path also runs in such a bath, so a barrier above water's doesn't mean that this etchant slows the step."}, {"for": ["H₃O⁺ (hydrolysis)"], "about": "H₃O⁺ has to stay beside the bond, and one of its own few waters attacks, so its barrier is probably higher than in a bath. "}, {"for": ["HF with H₃O⁺"], "about": "The etchant's parts start together, and the cost of bringing them together from a dilute bath is left out."}], "members": [{"member": "water", "note": "Direct.", "ωB97M-V": 103.3, "PBE0-D3(BJ)": 107.8, "r²SCAN-D4": 102.8, "LC-ωPBE-D3(BJ)": 101.9, "CCSD(T)": 107.6, "ωB97M-V in C-PCM": 108.9}, {"member": "OH⁻", "note": "Dissociative.", "ωB97M-V": 110.9, "PBE0-D3(BJ)": 116.8, "r²SCAN-D4": 110.2, "LC-ωPBE-D3(BJ)": 125.8}, {"member": "H₃O⁺ (hydrolysis)", "note": "Associative.", "PBE0-D3(BJ)": 89.9, "r²SCAN-D4": 86.8, "LC-ωPBE-D3(BJ)": 83.5, "CCSD(T)": 89.9, "ωB97M-V in C-PCM": 78.5}, {"member": "HF", "note": "Associative.", "ωB97M-V": 79.8, "PBE0-D3(BJ)": 89.0, "r²SCAN-D4": 84.4, "LC-ωPBE-D3(BJ)": 84.2, "ωB97M-V in C-PCM": 78.4}, {"member": "F⁻", "note": "Associative.", "ωB97M-V": 87.5, "PBE0-D3(BJ)": 98.3, "r²SCAN-D4": 91.5, "LC-ωPBE-D3(BJ)": 93.1, "ωB97M-V in C-PCM": 88.6}, {"member": "HF₂⁻", "note": "Associative.", "ωB97M-V": 88.4, "PBE0-D3(BJ)": 96.0, "r²SCAN-D4": 91.1, "LC-ωPBE-D3(BJ)": 92.0, "ωB97M-V in C-PCM": 88.6}, {"member": "HF with H₃O⁺", "note": "Associative. Its zero leaves out the coming together of HF and H₃O⁺ from a dilute bath, whose free energy is +21 kJ/mol by ωB97M-V at 1 mol/L, from three waters round each.", "ωB97M-V": 77.3, "PBE0-D3(BJ)": 80.9, "r²SCAN-D4": 71.4, "LC-ωPBE-D3(BJ)": 75.3, "ωB97M-V in C-PCM": 83.7}, {"member": "H₃PO₄", "note": "Associative.", "ωB97M-V": 102.6, "PBE0-D3(BJ)": 113.1, "r²SCAN-D4": 109.9, "LC-ωPBE-D3(BJ)": 106.9, "ωB97M-V in C-PCM": 101.9}, {"member": "water, helped by H₃PO₄", "note": "Direct.", "ωB97M-V": 114.3, "PBE0-D3(BJ)": 124.4, "r²SCAN-D4": 111.3, "LC-ωPBE-D3(BJ)": 127.3, "ωB97M-V in C-PCM": 121.9}]}, {"quantity": "the path's highest free energy above the separate reactants at 25 °C, in kJ/mol", "methods_and_checks": ["Each cluster is a free molecule, whose name gives the bond that breaks after a dash, or as atoms 1 and 2 of its SMILES, and one step's rate isn't a film's etch rate. The functionals' values are def2-TZVPD single points by PySCF 2.15.1, in SMD water unless another continuum is named, on B3LYP-D4's structures, which a learned potential proposed, and with B3LYP-D4's vibrations. Any CCSD(T) is Psi4 1.11's DLPNO, with MP2's correction to the basis limit and ωB97M-V's solvation. The separate reactants are the cluster alone, and the etchant with its waters, each at 1 mol/L but for water, which is pure. Every method's barrier is along the path whose top is the lowest found by ωB97M-V, though it may start from a minimum beside that path, and every method's highest free energy is on that same path, which needn't be the lowest by the other methods. These calculations missed their check against measurements. ωB97M-V's barriers are 13 kJ/mol (17%) off on average for molecules in water, and order 49 of 53 clearly different pairs rightly, but its differences are about as far off as the measured ones are large. Against films' etch rates it's 27 kJ/mol (30%) off for Si, Ge and their compounds, and 44 (54%) too low for metals' oxides. It orders only 24 of 35 clear pairs of films rightly, and wrongly makes nitride faster than silica in dilute HF, and Ge slower than Si in H₂O₂.", {"for": ["OH⁻", "H₃O⁺ (hydrolysis)", "water, helped by H₃PO₄"], "about": "Water's own path also runs in such a bath, so a barrier above water's doesn't mean that this etchant slows the step."}, {"for": ["H₃O⁺ (hydrolysis)"], "about": "H₃O⁺ has to stay beside the bond, and one of its own few waters attacks, so its barrier is probably higher than in a bath. "}, {"for": ["HF with H₃O⁺"], "about": "The etchant's parts start together, and the cost of bringing them together from a dilute bath is left out."}], "members": [{"member": "water", "ωB97M-V": 64.3, "PBE0-D3(BJ)": 56.7, "r²SCAN-D4": 49.8, "LC-ωPBE-D3(BJ)": 59.4, "CCSD(T)": 73.9, "ωB97M-V in C-PCM": 76.6}, {"member": "OH⁻", "ωB97M-V": -4.9, "PBE0-D3(BJ)": -10.0, "r²SCAN-D4": -18.8, "LC-ωPBE-D3(BJ)": 8.3, "ωB97M-V in C-PCM": -9.1}, {"member": "H₃O⁺ (hydrolysis)", "PBE0-D3(BJ)": 71.5, "r²SCAN-D4": 68.6, "LC-ωPBE-D3(BJ)": 74.3, "CCSD(T)": 85.7, "ωB97M-V in C-PCM": 78.5}, {"member": "HF", "ωB97M-V": 60.4, "PBE0-D3(BJ)": 58.5, "r²SCAN-D4": 50.9, "LC-ωPBE-D3(BJ)": 61.9, "ωB97M-V in C-PCM": 73.7}, {"member": "F⁻", "ωB97M-V": 31.1, "PBE0-D3(BJ)": 30.2, "r²SCAN-D4": 20.8, "LC-ωPBE-D3(BJ)": 36.4, "ωB97M-V in C-PCM": 28.6}, {"member": "HF₂⁻", "ωB97M-V": 45.9, "PBE0-D3(BJ)": 38.6, "r²SCAN-D4": 30.1, "LC-ωPBE-D3(BJ)": 49.3, "ωB97M-V in C-PCM": 41.6}, {"member": "HF with H₃O⁺", "ωB97M-V": 61.8, "PBE0-D3(BJ)": 59.0, "r²SCAN-D4": 52.4, "LC-ωPBE-D3(BJ)": 61.2, "ωB97M-V in C-PCM": 75.8}, {"member": "H₃PO₄", "PBE0-D3(BJ)": 72.2, "r²SCAN-D4": 67.8, "LC-ωPBE-D3(BJ)": 76.3, "ωB97M-V in C-PCM": 85.7}, {"member": "water, helped by H₃PO₄", "ωB97M-V": 77.2, "PBE0-D3(BJ)": 69.0, "r²SCAN-D4": 56.9, "LC-ωPBE-D3(BJ)": 82.1, "ωB97M-V in C-PCM": 92.9}]}, {"quantity": "the free energy of the whole reaction with the neutral reagent, between separate molecules with no explicit water at 25 °C, in kJ/mol", "methods_and_checks": ["Each cluster is a free molecule, whose name gives the bond that breaks after a dash, or as atoms 1 and 2 of its SMILES, and one step's rate isn't a film's etch rate. The functionals' values are def2-TZVPD single points by PySCF 2.15.1, in SMD water unless another continuum is named, on B3LYP-D4's structures, which a learned potential proposed, and with B3LYP-D4's vibrations. Any CCSD(T) is Psi4 1.11's DLPNO, with MP2's correction to the basis limit and ωB97M-V's solvation. The separate reactants are the cluster alone, and the etchant with its waters, each at 1 mol/L but for water, which is pure.", "Against eight measured equilibria, ωB97M-V's net reactions are 28 kJ/mol (109%) too favourable for the four in which HF replaces a borate's OH, and 6 (47%) off on average for the rest.", {"for": ["HF"], "about": "Against the NBS tables (Wagman et al., J. Phys. Chem. Ref. Data 11, Suppl. 2, 1982), ωB97M-V in SMD hydrates a lone HF 14 kJ/mol (43%) too weakly, and a water 4 kJ/mol (16%) too strongly, which by itself makes the side with HF too high."}], "members": [{"member": "water", "ωB97M-V": -27.7, "PBE0-D3(BJ)": -26.0, "r²SCAN-D4": -27.0, "LC-ωPBE-D3(BJ)": -25.9, "CCSD(T)": -26.2, "ωB97M-V in C-PCM": -25.3}, {"member": "HF", "ωB97M-V": -36.3, "PBE0-D3(BJ)": -32.7, "r²SCAN-D4": -38.3, "LC-ωPBE-D3(BJ)": -32.3, "CCSD(T)": -33.8, "ωB97M-V in C-PCM": -29.7}], "agreement": {"margin": 4.0, "all methods": {"on_each_member's_sign": {"agree": 2, "disagree": 0}, "on_each_pair's_order": {"agree": 1, "disagree": 0}}, "PBE0-D3(BJ) against ωB97M-V": {"on_each_member's_sign": {"agree": 2, "disagree": 0}, "on_each_pair's_order": {"agree": 1, "disagree": 0}, "mean_difference": 2.65, "mean_absolute_difference_as_percent_of_the_mean_size": 8.3, "mean_absolute_difference_in_changes_between_members_as_percent_of_their_mean_size": 22.1}, "r²SCAN-D4 against ωB97M-V": {"on_each_member's_sign": {"agree": 2, "disagree": 0}, "on_each_pair's_order": {"agree": 1, "disagree": 0}, "mean_difference": -0.65, "mean_absolute_difference_as_percent_of_the_mean_size": 4.2, "mean_absolute_difference_in_changes_between_members_as_percent_of_their_mean_size": 31.4}, "LC-ωPBE-D3(BJ) against ωB97M-V": {"on_each_member's_sign": {"agree": 2, "disagree": 0}, "on_each_pair's_order": {"agree": 1, "disagree": 0}, "mean_difference": 2.9, "mean_absolute_difference_as_percent_of_the_mean_size": 9.1, "mean_absolute_difference_in_changes_between_members_as_percent_of_their_mean_size": 25.6}, "CCSD(T) against ωB97M-V": {"on_each_member's_sign": {"agree": 2, "disagree": 0}, "on_each_pair's_order": {"agree": 1, "disagree": 0}, "mean_difference": 2.0, "mean_absolute_difference_as_percent_of_the_mean_size": 6.2, "mean_absolute_difference_in_changes_between_members_as_percent_of_their_mean_size": 11.6}, "ωB97M-V in C-PCM against ωB97M-V": {"on_each_member's_sign": {"agree": 2, "disagree": 0}, "on_each_pair's_order": {"agree": 1, "disagree": 0}, "mean_difference": 4.5, "mean_absolute_difference_as_percent_of_the_mean_size": 14.1, "mean_absolute_difference_in_changes_between_members_as_percent_of_their_mean_size": 48.8}}}]}